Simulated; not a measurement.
{"series": "exchange with a surface group, as the crystal changes (reaction: Si₂H₆(g) + H* → SiH₃* + SiH₄(g); face: (111); cover of the other sites: H)", "what_changes": "the crystal", "about": "These values are gathered from the members' own records, and the series may have further members that aren't given here. A pair of members is compared in the methods that have both. The methods disagree on it if two put it in opposite orders, each by more than any stated margin, and it's otherwise too close to tell if one is within that margin. Signs are counted likewise. A percentage is null where the mean size is within the margin. Agreement between methods doesn't show that they're right.", "quantities": [{"quantity": "the barrier from the lowest earlier minimum on the surface to the saddle, in eV", "methods_and_checks": ["Plane-wave PAW DFT on slabs in the DFT code, with no zero-point terms. A learned potential proposed the structures, r²SCAN+rVV10 converged them, and any other method is a single point on those. This sort of step hasn't been checked against measurements. Where 17 of our saddles' energies from the gas were set against experiments, mostly for small molecules on silicon and metals, r²SCAN+rVV10 was off by 0.38 eV on average (70% of their mean size), and too low in 16. On the same structures the error was 0.30 eV (55%) in rev-vdW-DF2, 0.28 eV (51%) in RPBE. RPBE has no dispersion term, so can put a state that dispersion binds, as it does a large adsorbed molecule, far too high. The methods' agreement is therefore also counted without it. A value “on a cluster” is a hybrid's on the slab, corrected to the named method on a cluster that is cut from it, and so isn't independent of that hybrid's."], "members": [{"member": "Ge, at a surface Ge atom", "note": "Its own record lists a doubt.", "r²SCAN+rVV10": 1.73, "CCSD(T) on a cluster": 1.8, "HSE06-D3(BJ)": 1.69, "rev-vdW-DF2": 1.61, "RPBE": 1.78, "ωB97M-V": 1.68}, {"member": "Si, at a surface Si atom", "note": "Its own record lists a doubt.", "r²SCAN+rVV10": 1.75, "CCSD(T) on a cluster": 1.83, "HSE06-D3(BJ)": 1.73, "rev-vdW-DF2": 1.63, "RPBE": 1.74, "ωB97M-V": 1.73}], "agreement": {"margin": 0.03, "all methods but CCSD(T) on a cluster and RPBE": {"on_each_member's_sign": {"agree": 2, "disagree": 0}, "on_each_pair's_order": {"agree": 0, "disagree": 0, "too_close_to_tell": 1}}, "all methods": {"on_each_member's_sign": {"agree": 2, "disagree": 0}, "on_each_pair's_order": {"agree": 0, "disagree": 1}}, "HSE06-D3(BJ) against r²SCAN+rVV10": {"on_each_member's_sign": {"agree": 2, "disagree": 0}, "on_each_pair's_order": {"agree": 0, "disagree": 0, "too_close_to_tell": 1}, "mean_difference": -0.03, "mean_absolute_difference_as_percent_of_the_mean_size": 1.7, "mean_absolute_difference_in_changes_between_members_as_percent_of_their_mean_size": null}, "rev-vdW-DF2 against r²SCAN+rVV10": {"on_each_member's_sign": {"agree": 2, "disagree": 0}, "on_each_pair's_order": {"agree": 0, "disagree": 0, "too_close_to_tell": 1}, "mean_difference": -0.12, "mean_absolute_difference_as_percent_of_the_mean_size": 6.9, "mean_absolute_difference_in_changes_between_members_as_percent_of_their_mean_size": null}, "ωB97M-V against r²SCAN+rVV10": {"on_each_member's_sign": {"agree": 2, "disagree": 0}, "on_each_pair's_order": {"agree": 0, "disagree": 0, "too_close_to_tell": 1}, "mean_difference": -0.035, "mean_absolute_difference_as_percent_of_the_mean_size": 2.0, "mean_absolute_difference_in_changes_between_members_as_percent_of_their_mean_size": null}, "CCSD(T) on a cluster against r²SCAN+rVV10": {"on_each_member's_sign": {"agree": 2, "disagree": 0}, "on_each_pair's_order": {"agree": 0, "disagree": 0, "too_close_to_tell": 1}, "mean_difference": 0.075, "mean_absolute_difference_as_percent_of_the_mean_size": 4.3, "mean_absolute_difference_in_changes_between_members_as_percent_of_their_mean_size": null}, "RPBE against r²SCAN+rVV10": {"on_each_member's_sign": {"agree": 2, "disagree": 0}, "on_each_pair's_order": {"agree": 0, "disagree": 0, "too_close_to_tell": 1}, "mean_difference": 0.02, "mean_absolute_difference_as_percent_of_the_mean_size": 1.7, "mean_absolute_difference_in_changes_between_members_as_percent_of_their_mean_size": null}}}, {"quantity": "the largest rise on the whole way from the reactants to the products, any desorption included, in eV", "methods_and_checks": ["Plane-wave PAW DFT on slabs in the DFT code, with no zero-point terms. A learned potential proposed the structures, r²SCAN+rVV10 converged them, and any other method is a single point on those. This sort of step hasn't been checked against measurements. Where 17 of our saddles' energies from the gas were set against experiments, mostly for small molecules on silicon and metals, r²SCAN+rVV10 was off by 0.38 eV on average (70% of their mean size), and too low in 16. On the same structures the error was 0.30 eV (55%) in rev-vdW-DF2, 0.28 eV (51%) in RPBE. RPBE has no dispersion term, so can put a state that dispersion binds, as it does a large adsorbed molecule, far too high. The methods' agreement is therefore also counted without it. A value “on a cluster” is a hybrid's on the slab, corrected to the named method on a cluster that is cut from it, and so isn't independent of that hybrid's."], "members": [{"member": "Ge, at a surface Ge atom", "note": "Its own record lists a doubt.", "r²SCAN+rVV10": 1.73, "CCSD(T) on a cluster": 1.8, "HSE06-D3(BJ)": 1.69, "rev-vdW-DF2": 1.61, "RPBE": 1.98, "ωB97M-V": 1.68}, {"member": "Si, at a surface Si atom", "note": "Its own record lists a doubt.", "r²SCAN+rVV10": 1.75, "CCSD(T) on a cluster": 1.83, "HSE06-D3(BJ)": 1.73, "rev-vdW-DF2": 1.63, "RPBE": 1.93, "ωB97M-V": 1.73}], "agreement": {"margin": 0.03, "all methods but CCSD(T) on a cluster and RPBE": {"on_each_member's_sign": {"agree": 2, "disagree": 0}, "on_each_pair's_order": {"agree": 0, "disagree": 0, "too_close_to_tell": 1}}, "all methods": {"on_each_member's_sign": {"agree": 2, "disagree": 0}, "on_each_pair's_order": {"agree": 0, "disagree": 1}}, "HSE06-D3(BJ) against r²SCAN+rVV10": {"on_each_member's_sign": {"agree": 2, "disagree": 0}, "on_each_pair's_order": {"agree": 0, "disagree": 0, "too_close_to_tell": 1}, "mean_difference": -0.03, "mean_absolute_difference_as_percent_of_the_mean_size": 1.7, "mean_absolute_difference_in_changes_between_members_as_percent_of_their_mean_size": null}, "rev-vdW-DF2 against r²SCAN+rVV10": {"on_each_member's_sign": {"agree": 2, "disagree": 0}, "on_each_pair's_order": {"agree": 0, "disagree": 0, "too_close_to_tell": 1}, "mean_difference": -0.12, "mean_absolute_difference_as_percent_of_the_mean_size": 6.9, "mean_absolute_difference_in_changes_between_members_as_percent_of_their_mean_size": null}, "ωB97M-V against r²SCAN+rVV10": {"on_each_member's_sign": {"agree": 2, "disagree": 0}, "on_each_pair's_order": {"agree": 0, "disagree": 0, "too_close_to_tell": 1}, "mean_difference": -0.035, "mean_absolute_difference_as_percent_of_the_mean_size": 2.0, "mean_absolute_difference_in_changes_between_members_as_percent_of_their_mean_size": null}, "CCSD(T) on a cluster against r²SCAN+rVV10": {"on_each_member's_sign": {"agree": 2, "disagree": 0}, "on_each_pair's_order": {"agree": 0, "disagree": 0, "too_close_to_tell": 1}, "mean_difference": 0.075, "mean_absolute_difference_as_percent_of_the_mean_size": 4.3, "mean_absolute_difference_in_changes_between_members_as_percent_of_their_mean_size": null}, "RPBE against r²SCAN+rVV10": {"on_each_member's_sign": {"agree": 2, "disagree": 0}, "on_each_pair's_order": {"agree": 0, "disagree": 0, "too_close_to_tell": 1}, "mean_difference": 0.215, "mean_absolute_difference_as_percent_of_the_mean_size": 12.4, "mean_absolute_difference_in_changes_between_members_as_percent_of_their_mean_size": null}}}, {"quantity": "the saddle's energy from the gas, in eV", "methods_and_checks": ["Plane-wave PAW DFT on slabs in the DFT code, with no zero-point terms. A learned potential proposed the structures, r²SCAN+rVV10 converged them, and any other method is a single point on those. This sort of step hasn't been checked against measurements. Where 17 of our saddles' energies from the gas were set against experiments, mostly for small molecules on silicon and metals, r²SCAN+rVV10 was off by 0.38 eV on average (70% of their mean size), and too low in 16. On the same structures the error was 0.30 eV (55%) in rev-vdW-DF2, 0.28 eV (51%) in RPBE. RPBE has no dispersion term, so can put a state that dispersion binds, as it does a large adsorbed molecule, far too high. The methods' agreement is therefore also counted without it. A value “on a cluster” is a hybrid's on the slab, corrected to the named method on a cluster that is cut from it, and so isn't independent of that hybrid's."], "members": [{"member": "Ge, at a surface Ge atom", "note": "Its own record lists a doubt.", "r²SCAN+rVV10": 1.54, "CCSD(T) on a cluster": 1.52, "HSE06-D3(BJ)": 1.35, "rev-vdW-DF2": 1.41, "RPBE": 1.98, "ωB97M-V": 1.41}, {"member": "Si, at a surface Si atom", "note": "Its own record lists a doubt.", "r²SCAN+rVV10": 1.56, "CCSD(T) on a cluster": 1.57, "HSE06-D3(BJ)": 1.38, "rev-vdW-DF2": 1.4, "RPBE": 1.93, "ωB97M-V": 1.46}], "agreement": {"margin": 0.03, "all methods but CCSD(T) on a cluster and RPBE": {"on_each_member's_sign": {"agree": 2, "disagree": 0}, "on_each_pair's_order": {"agree": 0, "disagree": 0, "too_close_to_tell": 1}}, "all methods": {"on_each_member's_sign": {"agree": 2, "disagree": 0}, "on_each_pair's_order": {"agree": 0, "disagree": 1}}, "HSE06-D3(BJ) against r²SCAN+rVV10": {"on_each_member's_sign": {"agree": 2, "disagree": 0}, "on_each_pair's_order": {"agree": 0, "disagree": 0, "too_close_to_tell": 1}, "mean_difference": -0.185, "mean_absolute_difference_as_percent_of_the_mean_size": 11.9, "mean_absolute_difference_in_changes_between_members_as_percent_of_their_mean_size": null}, "rev-vdW-DF2 against r²SCAN+rVV10": {"on_each_member's_sign": {"agree": 2, "disagree": 0}, "on_each_pair's_order": {"agree": 0, "disagree": 0, "too_close_to_tell": 1}, "mean_difference": -0.145, "mean_absolute_difference_as_percent_of_the_mean_size": 9.4, "mean_absolute_difference_in_changes_between_members_as_percent_of_their_mean_size": null}, "ωB97M-V against r²SCAN+rVV10": {"on_each_member's_sign": {"agree": 2, "disagree": 0}, "on_each_pair's_order": {"agree": 0, "disagree": 0, "too_close_to_tell": 1}, "mean_difference": -0.115, "mean_absolute_difference_as_percent_of_the_mean_size": 7.4, "mean_absolute_difference_in_changes_between_members_as_percent_of_their_mean_size": null}, "CCSD(T) on a cluster against r²SCAN+rVV10": {"on_each_member's_sign": {"agree": 2, "disagree": 0}, "on_each_pair's_order": {"agree": 0, "disagree": 0, "too_close_to_tell": 1}, "mean_difference": -0.005, "mean_absolute_difference_as_percent_of_the_mean_size": 1.0, "mean_absolute_difference_in_changes_between_members_as_percent_of_their_mean_size": null}, "RPBE against r²SCAN+rVV10": {"on_each_member's_sign": {"agree": 2, "disagree": 0}, "on_each_pair's_order": {"agree": 0, "disagree": 0, "too_close_to_tell": 1}, "mean_difference": 0.405, "mean_absolute_difference_as_percent_of_the_mean_size": 26.1, "mean_absolute_difference_in_changes_between_members_as_percent_of_their_mean_size": null}}}, {"quantity": "the adsorption energy, in eV", "methods_and_checks": ["Plane-wave PAW DFT on slabs in the DFT code, with no zero-point terms. A learned potential proposed the structures, r²SCAN+rVV10 converged them, and any other method is a single point on those. This sort of step hasn't been checked against measurements. Where 17 of our saddles' energies from the gas were set against experiments, mostly for small molecules on silicon and metals, r²SCAN+rVV10 was off by 0.38 eV on average (70% of their mean size), and too low in 16. On the same structures the error was 0.30 eV (55%) in rev-vdW-DF2, 0.28 eV (51%) in RPBE. RPBE has no dispersion term, so can put a state that dispersion binds, as it does a large adsorbed molecule, far too high. The methods' agreement is therefore also counted without it. A value “on a cluster” is a hybrid's on the slab, corrected to the named method on a cluster that is cut from it, and so isn't independent of that hybrid's."], "members": [{"member": "Ge, at a surface Ge atom", "note": "Its own record lists a doubt.", "r²SCAN+rVV10": -0.19, "CCSD(T) on a cluster": -0.28, "HSE06-D3(BJ)": -0.34, "rev-vdW-DF2": -0.2, "RPBE": 0.19, "ωB97M-V": -0.27}, {"member": "Si, at a surface Si atom", "note": "Its own record lists a doubt.", "r²SCAN+rVV10": -0.19, "CCSD(T) on a cluster": -0.26, "HSE06-D3(BJ)": -0.35, "rev-vdW-DF2": -0.23, "RPBE": 0.19, "ωB97M-V": -0.27}], "agreement": {"margin": 0.03, "all methods but CCSD(T) on a cluster and RPBE": {"on_each_member's_sign": {"agree": 2, "disagree": 0}, "on_each_pair's_order": {"agree": 0, "disagree": 0, "too_close_to_tell": 1}}, "all methods": {"on_each_member's_sign": {"agree": 0, "disagree": 2}, "on_each_pair's_order": {"agree": 0, "disagree": 0, "too_close_to_tell": 1}}, "HSE06-D3(BJ) against r²SCAN+rVV10": {"on_each_member's_sign": {"agree": 2, "disagree": 0}, "on_each_pair's_order": {"agree": 0, "disagree": 0, "too_close_to_tell": 1}, "mean_difference": -0.155, "mean_absolute_difference_as_percent_of_the_mean_size": 81.6, "mean_absolute_difference_in_changes_between_members_as_percent_of_their_mean_size": null}, "rev-vdW-DF2 against r²SCAN+rVV10": {"on_each_member's_sign": {"agree": 2, "disagree": 0}, "on_each_pair's_order": {"agree": 0, "disagree": 0, "too_close_to_tell": 1}, "mean_difference": -0.025, "mean_absolute_difference_as_percent_of_the_mean_size": 13.2, "mean_absolute_difference_in_changes_between_members_as_percent_of_their_mean_size": null}, "ωB97M-V against r²SCAN+rVV10": {"on_each_member's_sign": {"agree": 2, "disagree": 0}, "on_each_pair's_order": {"agree": 0, "disagree": 0, "too_close_to_tell": 1}, "mean_difference": -0.08, "mean_absolute_difference_as_percent_of_the_mean_size": 42.1, "mean_absolute_difference_in_changes_between_members_as_percent_of_their_mean_size": null}, "CCSD(T) on a cluster against r²SCAN+rVV10": {"on_each_member's_sign": {"agree": 2, "disagree": 0}, "on_each_pair's_order": {"agree": 0, "disagree": 0, "too_close_to_tell": 1}, "mean_difference": -0.08, "mean_absolute_difference_as_percent_of_the_mean_size": 42.1, "mean_absolute_difference_in_changes_between_members_as_percent_of_their_mean_size": null}, "RPBE against r²SCAN+rVV10": {"on_each_member's_sign": {"agree": 0, "disagree": 2}, "on_each_pair's_order": {"agree": 0, "disagree": 0, "too_close_to_tell": 1}, "mean_difference": 0.38, "mean_absolute_difference_as_percent_of_the_mean_size": 200.0, "mean_absolute_difference_in_changes_between_members_as_percent_of_their_mean_size": null}}}, {"quantity": "the reaction energy, in eV", "methods_and_checks": ["Plane-wave PAW DFT on slabs in the DFT code, with no zero-point terms. A learned potential proposed the structures, r²SCAN+rVV10 converged them, and any other method is a single point on those. This sort of step hasn't been checked against measurements. Where 17 of our saddles' energies from the gas were set against experiments, mostly for small molecules on silicon and metals, r²SCAN+rVV10 was off by 0.38 eV on average (70% of their mean size), and too low in 16. On the same structures the error was 0.30 eV (55%) in rev-vdW-DF2, 0.28 eV (51%) in RPBE. RPBE has no dispersion term, so can put a state that dispersion binds, as it does a large adsorbed molecule, far too high. The methods' agreement is therefore also counted without it. A value “on a cluster” is a hybrid's on the slab, corrected to the named method on a cluster that is cut from it, and so isn't independent of that hybrid's."], "members": [{"member": "Ge, at a surface Ge atom", "note": "Its own record lists a doubt.", "r²SCAN+rVV10": -0.42, "CCSD(T) on a cluster": -0.5, "HSE06-D3(BJ)": -0.52, "rev-vdW-DF2": -0.44, "RPBE": -0.19, "ωB97M-V": -0.49}, {"member": "Si, at a surface Si atom", "note": "Its own record lists a doubt.", "r²SCAN+rVV10": -0.3, "CCSD(T) on a cluster": -0.37, "HSE06-D3(BJ)": -0.41, "rev-vdW-DF2": -0.33, "RPBE": -0.07, "ωB97M-V": -0.36}], "agreement": {"margin": 0.03, "all methods but CCSD(T) on a cluster and RPBE": {"on_each_member's_sign": {"agree": 2, "disagree": 0}, "on_each_pair's_order": {"agree": 1, "disagree": 0}}, "all methods": {"on_each_member's_sign": {"agree": 2, "disagree": 0}, "on_each_pair's_order": {"agree": 1, "disagree": 0}}, "HSE06-D3(BJ) against r²SCAN+rVV10": {"on_each_member's_sign": {"agree": 2, "disagree": 0}, "on_each_pair's_order": {"agree": 1, "disagree": 0}, "mean_difference": -0.105, "mean_absolute_difference_as_percent_of_the_mean_size": 29.2, "mean_absolute_difference_in_changes_between_members_as_percent_of_their_mean_size": 8.3}, "rev-vdW-DF2 against r²SCAN+rVV10": {"on_each_member's_sign": {"agree": 2, "disagree": 0}, "on_each_pair's_order": {"agree": 1, "disagree": 0}, "mean_difference": -0.025, "mean_absolute_difference_as_percent_of_the_mean_size": 6.9, "mean_absolute_difference_in_changes_between_members_as_percent_of_their_mean_size": 8.3}, "ωB97M-V against r²SCAN+rVV10": {"on_each_member's_sign": {"agree": 2, "disagree": 0}, "on_each_pair's_order": {"agree": 1, "disagree": 0}, "mean_difference": -0.065, "mean_absolute_difference_as_percent_of_the_mean_size": 18.1, "mean_absolute_difference_in_changes_between_members_as_percent_of_their_mean_size": 8.3}, "CCSD(T) on a cluster against r²SCAN+rVV10": {"on_each_member's_sign": {"agree": 2, "disagree": 0}, "on_each_pair's_order": {"agree": 1, "disagree": 0}, "mean_difference": -0.075, "mean_absolute_difference_as_percent_of_the_mean_size": 20.8, "mean_absolute_difference_in_changes_between_members_as_percent_of_their_mean_size": 8.3}, "RPBE against r²SCAN+rVV10": {"on_each_member's_sign": {"agree": 2, "disagree": 0}, "on_each_pair's_order": {"agree": 1, "disagree": 0}, "mean_difference": 0.23, "mean_absolute_difference_as_percent_of_the_mean_size": 63.9, "mean_absolute_difference_in_changes_between_members_as_percent_of_their_mean_size": 0.0}}}]}